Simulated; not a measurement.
{"formula": "URu2Zn", "space_group": "P4/mmm", "property": "plasma frequency and Fermi velocity", "method": {"name": "r²SCAN", "program": "The DFT code and BoltzTraP2 26.3.1", "known_error": "In our tests on 28 metals, its plasma frequencies missed the measured ones by 13% in the median and were mostly too high, most of all in the magnets Fe and FeSn, at 1.7 and 2.6 times the measured."}, "notes": ["BoltzTraP2 interpolated the bands from 294 irreducible k-points. The sums over the Fermi surface are at 300 K, without spin–orbit coupling. The plasma frequency is Drude's, unscreened. All electrons are taken to have one mean free path λ, which isn't calculated. Correlations that make electrons heavier are left out.", "In reality an actinide's 5f bands are much changed by spin–orbit coupling and by correlation, which are left out, so these figures are only a rough guide wherever those bands reach the Fermi level.", "These are the figures of the magnetic order that is given, and can change much with that order.", "The remaining notes are on the crystal's structure and ground state.", "A partly filled 5f shell has several states in r²SCAN, and a calculation can end in one that is up to 0.1 eV per atom above the lowest, with another gap and another ranking of the magnetic orders. In our tests, r²SCAN's volumes for metals with moments on uranium ran from 4% too small to 7% too large.", "DFT can miss strong correlation in the 5f bands of uranium, so the real states at the Fermi level may be quite different.", "r²SCAN can give a metal moments that are too large, or that the real one lacks, and can choose the wrong order."], "caution": "The crystal's structure or ground state is in some doubt; see the notes after the results.", "structure": {"cell": {"a": 4.208, "c": 3.549}, "sites": [["U", "1a", 0, 0, 0], ["Ru", "2e", 0, 0.5, 0.5], ["Zn", "1c", 0.5, 0.5, 0]], "relaxed_in": "r²SCAN", "starting_structure": "a calculated one from the Alexandria database"}, "values": {"plasma_frequency_eV": 3.61, "rms_fermi_velocity_1e5_m_per_s": 4.05, "resistivity_times_mean_free_path_1e-16_ohm_m2": 17.9, "lowest_plasma_frequency_eV": 3.07, "highest_plasma_frequency_eV": 4.48, "resistivity_times_mean_free_path_along_best_axis_1e-16_ohm_m2": 11.8, "resistivity_times_mean_free_path_along_worst_axis_1e-16_ohm_m2": 24.0, "spin_polarisation_of_current_percent": 8}, "ground_state": {"method": "r²SCAN", "program": "dft", "energy_above_hull_meV_per_atom": 0, "magnetic_order": "ferromagnetic"}, "notes_on_the_results": {"notes": ["The plasma frequency is 3.07 eV in the ab plane and 4.48 along c, with a root mean square of 3.61.", "The resistivity times λ is 24.0 × 10⁻¹⁶ Ω m² in the ab plane and 11.8 along c, with a harmonic mean of 17.9.", "The mean plasma frequency is 2.65 eV for the majority spin and 2.45 eV for the minority spin, which add in squares. In these sums the two spins have 0.36 and 0.11 states per eV and atom, with root-mean-square velocities of 3.40 and 5.65 × 10⁵ m/s. With one relaxation time, the current's spin polarisation is 8%, in favour of the majority spin.", "The remaining notes are on the crystal's structure and ground state.", "The ground state's moments on uranium are the spins alone, without the orbital moments that spin–orbit coupling brings. The real moments on uranium, and their order, may be quite different, and in many such metals they vanish.", "The moments vanish in a run with spin–orbit coupling, so the magnetic order that is given may exist only without it."]}, "run_times": {"this_property": ["r²SCAN single point with band energies (4 atoms, 3,146 k-points, bands at 120 k-points, spin-polarised): 26 s on 4 vCPUs (Intel Xeon).", "r²SCAN single point with band energies, 2 runs (4 atoms, 3,146 k-points, spin-polarised): 14 s (bands at 320 k-points) and 19 s (bands at 294 k-points) on 16 vCPUs (Intel Xeon).", "BoltzTraP2, band interpolation and Boltzmann transport, 2 runs (4 atoms, 13 bands): 13 s (120 irreducible k-points) and 16 s (294 irreducible k-points) on 4 vCPUs (AMD EPYC).", "Together these used 12 vCPU-minutes."]}}